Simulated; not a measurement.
{"formula": "ScPd15Zn4", "space_group": "P4/mmm", "property": "optical response and colour of a metal", "method": {"name": "r²SCAN", "program": "dft", "known_error": "In our tests on 21 metals, its reflectance near 633 nm missed the measured one by 4 percentage points in the median, but by 19 to 28 in copper, TiN and AuAl₂, and in an earlier test by 38 in VN."}, "notes": ["The spectrum is that of independent particles, without local fields or spin–orbit coupling. The free electrons' damping isn't calculated, but taken as 0.1 eV. The transitions between bands are smeared by 0.1 eV, and their lifetimes, which would smooth peaks and dips, are left out.", "A reflectance is a flat surface's at normal incidence, and the colour is that of its mirror reflection in daylight. They and ε are means over polarisations. The film is free-standing and has that mean ε, and the sunlight is AM1.5G. The sphere is far smaller than the wavelength, and a value for a range is a mean over photon energy.", "The lowest plasmon is taken as the first energy at which ε₁ rises through zero with an ε₂ under 2, or under 5 if that zero is sharp."], "structure": {"cell": {"a": 3.902, "c": 19.405}, "sites": [["Sc", "1a", 0, 0, 0], ["Pd", "1c", 0.5, 0.5, 0], ["Pd", "2e", 0, 0.5, 0.5], ["Pd", "2h", 0.5, 0.5, 0.2034], ["Pd", "2h", 0.5, 0.5, 0.4019], ["Pd", "4i", 0, 0.5, 0.1047], ["Pd", "4i", 0, 0.5, 0.3031], ["Zn", "2g", 0, 0, 0.2056], ["Zn", "2g", 0, 0, 0.401]], "relaxed_in": "r²SCAN", "starting_structure": "a calculated one from the Alexandria database"}, "values": {"unscreened_plasma_energy_of_free_electrons_eV": 4.38, "least_unscreened_plasma_energy_over_polarisations_eV": 3.76, "polarisation_of_plasmon_and_onset": "across c", "lowest_plasmon_eV": null, "interband_onset_eV": null, "reflectance_percent": {"450 nm": 57, "550 nm": 60, "633 nm": 58, "650 nm": 58}, "permittivity_at_633_nm": {"ε1": -3.8, "ε2": 21}, "interband_ε2": {"0.5 eV": 128, "0.75 eV": 53, "1 eV": 26, "1.25 eV": 19, "1.5 eV": 18, "2 eV": 21, "3 eV": 12, "5 eV": 5.8}, "plasmonic_quality_−ε1/ε2_at_633_nm": 0.18, "colour_CIELAB": {"L*": 81, "a*": 0, "b*": 1, "C*": 1}, "sunlight_absorbed_by_an_opaque_piece_percent": 34, "daylight_through_a_10_nm_film_percent": 23, "width_of_hyperbolic_range_eV": 0.0, "absorption_of_a_small_sphere_in_water_um2_per_um3": {"400 to 700 nm": 16, "700 to 1350 nm": 5.6}, "mean_interband_ε2_from_800_to_2500_nm": 40}, "ground_state": {"method": "r²SCAN", "program": "dft", "energy_above_hull_meV_per_atom": 49, "magnetic_order": "none"}, "notes_on_the_results": {"notes": ["The free electrons' plasma energy is 4.38 eV (4.7 across c and 3.8 along c). The plasmon is given for light polarised across c, where the crystal conducts best. That polarisation's ε₁ first rises through zero at 8.11 eV, but with an ε₂ of 2.5 that is too damped to count as a plasmon. With such a loss a zero counts only if its width is under a fifth of its energy, and this one's width is 7.23 eV. That polarisation has no plasmon up to 24 eV.", "For light polarised across c, the ε₂ of the transitions between bands is already over 1 at 0.3 eV, the lowest energy that is looked at, so no onset is given.", "The absorption of a small sphere of it in water has no strong, clear peak between 0.5 and 5 eV, but rises to 91 μm² per μm³ by 5 eV. The sphere's plasmon needs ε₁ near −3.5 and a small ε₂."]}, "run_times": {"this_property": ["r²SCAN single point with independent-particle optics (20 atoms, 256 k-points, 128-point k-mesh for the optics, 338 bands, k·p interpolation between the k-points): 6.7 min on 4 vCPUs (Intel Xeon)."]}}